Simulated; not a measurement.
{"material": "amorphous SiO₂/largely crystalline HfO₂ with an oxide layer of 75% Li and 25% Ga", "family": "dipole layers between amorphous silica and largely crystalline hafnia", "design": {"dopant": "Li", "codopant": "Ga", "share": 25}, "added_cations_1e14_per_cm2": {"Ga": 1.81, "Li": 5.44}, "method": "Learned potentials made this structure. NEP89 quenched the two films, and PET-MAD relaxed them, and then, with every mass set to 25 u, melted the middle of the stack at 5000 K, held it at 3200 K for 4.5 ps, cooled it to 1400 K in 9 ps and then to 100 K, and relaxed it. r²SCAN at 500 eV (PAW, Γ point, dipole correction) then relaxed it for up to 12 steps, towards 0.12 eV/Å. Atoms tagged 0 stayed where the potentials put them, and those tagged 2 moved as one body. The undoped stacks' and crystalline oxides' values were calculated beforehand in the DFT code, with the same PAW files. A threshold shift is the vacuum step of a blank, which is the same stack with a layer of HfO₂, less this stack's.", "check_against_measurements": "This method missed its check: for six elements, differences between mean shifts were 0.32 V off, where 0.25 was allowed and predicting no change gives 0.44. That supports a large change's direction, and not its size. The other quantities are unchecked. No measured shift was compared for Ga. No measured shift was compared for Li.", "limits": "There is no silicon channel, gate metal or fixed charge, and the layer was put at the interface by hand. The potentials have no explicit long-range electrostatics. PET-MAD's energies favour large dipoles more than r²SCAN's do, so it probably exaggerates differences between layers. The slab's free faces can set its gap. The melt's height is fixed by an assumed volume for each oxide, which the added thickness mostly repeats.", "note": "This is one small glass. Its step scatters from glass to glass by 0.6 to 1.2 V, depending on the layer, so only the mean of many is a prediction. A state's shares are as the DFT code divides it among the atoms, and another division would give other shares.", "zero_of_the_shifts": "The blank only adds HfO₂ to HfO₂, which should shift nothing, yet its vacuum step lies 0.26 ± 0.05 V from that of the stack with no layer, for an unknown cause. So the zero of these shifts is unsure by about that much, and those from the blank were mostly more negative than the measured ones.", "threshold_shift_of_all_cells_V": {"mean": -0.715, "standard_error": 0.075, "cells": 126, "mean_from_the_stack_with_no_layer": -0.449}, "r2SCAN": {"vacuum_step_hafnia_less_silica_eV": -1.309, "slab_gap_eV": 3.949, "highest_filled_state_shares": {"O": 0.95, "Si": 0.0, "Hf": 0.05, "Ga": 0.0, "Li": 0.0}, "lowest_empty_state_shares": {"O": 0.46, "Si": 0.01, "Hf": 0.48, "Ga": 0.04, "Li": 0.01}, "threshold_shift_V": -0.635, "largest_force_left_eV_per_angstrom": 0.105, "dopants": {"Ga": {"effective_coordination_number": 4.35, "oxygen_bond_angstrom": 1.9, "share_of_its_oxygens_on_Si": 0.3, "share_of_its_oxygens_on_Hf": 0.9}, "Li": {"effective_coordination_number": 3.62, "oxygen_bond_angstrom": 2.003, "share_of_its_oxygens_on_Si": 0.42, "share_of_its_oxygens_on_Hf": 0.89}}, "Si_O_Si_bridges": 42, "oxygens_on_one_Si": 12, "O_O_bonds": 0}, "structure_from_the_learned_potentials": {"cell_angstrom": [10.5, 10.5, 28.0], "elements": "O O O O O Si Si O Si Si Si Si O O O O O O Si O O O Si O Si Si O Si Si O O O O O O Si O O O O Si O O O O Si Si Si O O O Si Si Si O O O O O O O Si O O O Si O O Si Si O O Hf Hf O Hf Hf O Hf O O O O O Hf O O O O Hf O O Hf Hf Hf Hf Hf O Hf O O Hf Hf O O O O O O O O Hf O O Hf O Hf O O O O O Hf O O Hf O O O O O Hf O O O O Hf O Hf O O O Hf O Ga Li O Li Li Li O O O Li Ga Li O O", "tags": "11100010101011010011110001001100010111001110101101010011110111000111000021212112221112111112212111112221211122222222222121111112212221112112122211111111111111", "positions_angstrom": [[7.646, 0.61, 10.287], [1.421, 7.806, 10.058], [7.791, 0.32, 12.87], [3.056, 2.138, 5.517], [9.836, 2.84, 7.81], [6.588, 8.017, 8.767], [9.398, 7.892, 11.685], [6.633, 6.939, 7.563], [2.896, 8.271, 9.618], [5.746, 5.693, 7.075], [5.757, 3.68, 11.463], [9.728, 3.36, 6.256], [9.4, 9.192, 10.672], [0.54, 9.594, 16.735], [7.892, 8.933, 8.612], [2.79, 0.528, 11.112], [4.562, 0.267, 6.685], [6.863, 2.815, 7.75], [6.601, 6.602, 11.641], [2.333, 3.041, 10.796], [4.322, 4.253, 12.009], [6.282, 7.295, 10.195], [1.737, 2.535, 6.351], [1.404, 1.349, 7.427], [3.181, 6.99, 6.93], [0.859, 6.288, 10.209], [0.522, 5.616, 8.759], [4.098, 9.515, 7.551], [8.227, 0.546, 14.407], [5.312, 4.742, 14.864], [2.936, 9.624, 8.703], [5.341, 8.984, 8.44], [10.031, 4.957, 6.381], [0.85, 1.638, 12.526], [1.696, 6.51, 6.529], [1.605, 1.626, 11.116], [3.69, 8.614, 11.024], [5.548, 7.17, 15.535], [3.284, 7.019, 8.565], [5.412, 4.876, 8.436], [3.895, 10.064, 11.774], [0.533, 1.461, 9.926], [6.462, 2.387, 12.161], [1.871, 3.975, 7.119], [3.617, 10.102, 13.406], [6.883, 3.196, 6.155], [2.678, 4.184, 11.864], [3.638, 0.625, 14.692], [3.531, 8.483, 6.428], [1.924, 5.534, 11.258], [0.426, 2.668, 5.395], [4.94, 6.225, 14.299], [5.512, 3.273, 8.55], [0.095, 1.511, 8.383], [9.954, 6.532, 10.952], [7.897, 7.427, 12.134], [10.241, 8.151, 13.035], [2.202, 3.857, 13.369], [6.562, 4.777, 6.026], [5.433, 0.025, 11.574], [6.891, 0.931, 15.306], [8.651, 10.066, 9.495], [9.449, 0.382, 8.285], [4.343, 6.039, 6.35], [8.344, 2.953, 5.548], [6.827, 0.858, 11.681], [5.44, 2.911, 10.075], [5.503, 6.75, 12.855], [0.892, 5.282, 7.221], [4.426, 1.811, 6.308], [4.299, 2.592, 7.731], [5.72, 2.302, 5.46], [7.417, 1.841, 22.175], [0.37, 3.548, 18.147], [2.164, 0.698, 22.594], [0.49, 8.238, 18.361], [3.917, 1.848, 22.174], [2.174, 9.542, 18.864], [5.604, 5.751, 17.074], [2.162, 5.951, 22.602], [0.414, 3.101, 20.596], [9.164, 8.391, 22.544], [5.488, 7.107, 18.432], [0.944, 6.788, 15.23], [3.979, 3.308, 18.451], [5.669, 0.697, 22.598], [7.463, 3.417, 14.331], [9.298, 7.915, 17.134], [8.467, 6.498, 14.91], [7.569, 3.269, 18.261], [7.672, 1.208, 18.028], [0.412, 5.626, 20.788], [3.912, 7.101, 22.172], [8.867, 10.148, 17.201], [9.165, 9.759, 21.065], [2.033, 0.415, 17.3], [8.685, 4.502, 15.262], [5.731, 4.266, 18.931], [0.702, 2.559, 14.263], [0.634, 6.227, 17.984], [9.162, 5.949, 22.605], [0.414, 1.844, 22.175], [5.666, 9.762, 21.069], [7.454, 5.063, 17.07], [5.664, 5.953, 22.601], [3.735, 1.417, 17.933], [5.279, 9.774, 18.862], [2.952, 7.587, 17.344], [7.417, 0.376, 20.777], [5.664, 3.14, 22.549], [9.165, 3.136, 22.557], [2.164, 9.765, 21.066], [2.161, 8.392, 22.538], [0.414, 8.352, 20.585], [7.415, 7.098, 22.174], [0.414, 0.379, 20.779], [9.164, 4.508, 21.082], [7.424, 3.099, 20.596], [5.661, 8.394, 22.544], [2.146, 1.103, 15.241], [3.915, 8.353, 20.586], [3.344, 6.419, 14.515], [9.825, 7.848, 15.013], [2.197, 4.113, 18.951], [9.171, 3.254, 16.86], [5.784, 0.465, 17.285], [10.144, 4.147, 14.044], [7.419, 8.348, 20.588], [3.913, 5.626, 20.789], [7.04, 9.379, 17.086], [3.918, 0.379, 20.782], [5.664, 4.514, 21.08], [2.166, 3.139, 22.549], [4.189, 10.221, 15.968], [9.164, 4.37, 19.021], [8.627, 9.572, 15.059], [0.413, 7.1, 22.171], [0.702, 1.607, 17.978], [2.053, 5.862, 16.567], [9.163, 0.692, 22.595], [3.833, 4.794, 17.042], [7.416, 5.625, 20.788], [2.162, 4.512, 21.078], [3.916, 3.101, 20.592], [6.027, 2.712, 15.087], [6.871, 8.364, 18.726], [9.566, 1.386, 14.733], [3.826, 8.207, 15.648], [1.72, 6.459, 13.515], [7.085, 8.227, 15.562], [4.435, 2.015, 14.446], [9.444, 9.578, 18.973], [6.73, 4.979, 11.41], [8.992, 6.09, 17.91], [4.052, 8.292, 18.684], [3.662, 3.82, 14.5], [5.799, 2.663, 16.991], [1.271, 3.956, 16.342]]}, "structure_after_r2SCAN": {"cell_angstrom": [10.5, 10.5, 28.0], "elements": "O O O O O Si Si O Si Si Si Si O O O O O O Si O O O Si O Si Si O Si Si O O O O O O Si O O O O Si O O O O Si Si Si O O O Si Si Si O O O O O O O Si O O O Si O O Si Si O O Hf Hf O Hf Hf O Hf O O O O O Hf O O O O Hf O O Hf Hf Hf Hf Hf O Hf O O Hf Hf O O O O O O O O Hf O O Hf O Hf O O O O O Hf O O Hf O O O O O Hf O O O O Hf O Hf O O O Hf O Ga Li O Li Li Li O O O Li Ga Li O O", "tags": "11100010101011010011110001001100010111001110101101010011110111000111000021212112221112111112212111112221211122222222222121111112212221112112122211111111111111", "positions_angstrom": [[7.618, 0.66, 10.193], [1.406, 7.839, 10.022], [7.882, 0.362, 12.725], [3.056, 2.138, 5.517], [9.836, 2.84, 7.81], [6.588, 8.017, 8.767], [9.41, 7.947, 11.628], [6.633, 6.939, 7.563], [2.893, 8.272, 9.606], [5.746, 5.693, 7.075], [5.805, 3.712, 11.431], [9.728, 3.36, 6.256], [9.408, 9.246, 10.629], [0.641, 9.57, 16.465], [7.892, 8.933, 8.612], [2.826, 0.562, 11.038], [4.562, 0.267, 6.685], [6.863, 2.815, 7.75], [6.625, 6.621, 11.589], [2.387, 3.073, 10.736], [4.37, 4.324, 11.907], [6.259, 7.278, 10.157], [1.737, 2.535, 6.351], [1.404, 1.349, 7.427], [3.181, 6.99, 6.93], [0.858, 6.32, 10.186], [0.522, 5.616, 8.759], [4.098, 9.515, 7.551], [8.295, 0.619, 14.259], [5.318, 4.82, 14.713], [2.936, 9.624, 8.703], [5.341, 8.984, 8.44], [10.031, 4.957, 6.381], [0.953, 1.722, 12.52], [1.696, 6.51, 6.529], [1.648, 1.668, 11.084], [3.705, 8.62, 10.99], [5.545, 7.271, 15.356], [3.284, 7.019, 8.565], [5.412, 4.876, 8.436], [3.913, 10.082, 11.701], [0.538, 1.495, 9.926], [6.477, 2.407, 12.146], [1.871, 3.975, 7.119], [3.638, 10.116, 13.322], [6.883, 3.196, 6.155], [2.738, 4.231, 11.779], [3.682, 0.682, 14.563], [3.531, 8.483, 6.428], [1.944, 5.569, 11.199], [0.426, 2.668, 5.395], [4.908, 6.296, 14.163], [5.512, 3.273, 8.55], [0.095, 1.511, 8.383], [9.953, 6.564, 10.925], [7.903, 7.482, 12.059], [10.276, 8.262, 12.935], [2.256, 3.994, 13.3], [6.562, 4.777, 6.026], [5.455, 0.042, 11.52], [6.915, 1.01, 15.08], [8.634, 10.089, 9.466], [9.449, 0.382, 8.285], [4.343, 6.039, 6.35], [8.344, 2.953, 5.548], [6.836, 0.892, 11.604], [5.485, 2.902, 10.068], [5.476, 6.802, 12.728], [0.892, 5.282, 7.221], [4.426, 1.811, 6.308], [4.299, 2.592, 7.731], [5.72, 2.302, 5.46], [7.499, 1.908, 21.936], [0.421, 3.581, 17.922], [2.246, 0.764, 22.355], [0.592, 8.226, 18.143], [3.998, 1.914, 21.935], [2.245, 9.633, 18.647], [5.657, 5.839, 16.879], [2.243, 6.018, 22.363], [0.496, 3.168, 20.356], [9.246, 8.457, 22.304], [5.507, 7.24, 18.182], [0.852, 6.627, 15.058], [4.045, 3.374, 18.23], [5.751, 0.764, 22.358], [7.494, 3.58, 14.207], [9.414, 7.93, 17.005], [8.465, 6.737, 14.746], [7.632, 3.392, 18.024], [7.834, 1.379, 17.755], [0.494, 5.693, 20.548], [3.994, 7.168, 21.933], [9.059, 10.338, 17.023], [9.247, 9.825, 20.826], [2.017, 0.505, 17.113], [8.73, 4.735, 15.019], [5.814, 4.36, 18.695], [0.719, 2.706, 14.229], [0.685, 6.182, 17.783], [9.244, 6.016, 22.366], [0.496, 1.91, 21.936], [5.748, 9.829, 20.83], [7.513, 5.184, 16.857], [5.746, 6.02, 22.362], [3.644, 1.539, 17.723], [5.34, 9.876, 18.621], [2.876, 7.659, 17.192], [7.499, 0.442, 20.538], [5.746, 3.206, 22.31], [9.247, 3.202, 22.318], [2.245, 9.831, 20.826], [2.243, 8.459, 22.299], [0.495, 8.419, 20.346], [7.497, 7.165, 21.935], [0.495, 0.446, 20.54], [9.246, 4.575, 20.843], [7.506, 3.165, 20.357], [5.742, 8.46, 22.305], [2.191, 1.129, 15.102], [3.997, 8.42, 20.346], [3.313, 6.479, 14.417], [9.947, 7.974, 14.901], [2.248, 4.147, 18.709], [9.313, 3.512, 16.569], [5.919, 0.511, 17.038], [10.17, 4.257, 13.796], [7.501, 8.414, 20.348], [3.995, 5.692, 20.55], [7.216, 9.517, 16.918], [4.0, 0.446, 20.542], [5.746, 4.58, 20.84], [2.248, 3.205, 22.31], [4.293, 10.291, 15.816], [9.239, 4.414, 18.798], [8.723, 9.677, 14.922], [0.494, 7.167, 21.932], [0.505, 1.586, 17.658], [2.105, 5.881, 16.373], [9.245, 0.759, 22.356], [3.895, 4.873, 16.857], [7.498, 5.692, 20.549], [2.243, 4.578, 20.839], [3.998, 3.168, 20.353], [6.065, 2.782, 14.875], [6.984, 8.425, 18.478], [9.588, 1.5, 14.656], [3.82, 8.299, 15.441], [1.601, 6.007, 13.43], [7.182, 8.267, 15.356], [4.447, 2.084, 14.292], [9.581, 9.666, 18.752], [6.801, 4.995, 11.387], [9.104, 6.116, 17.688], [4.083, 8.418, 18.445], [3.637, 3.855, 14.56], [5.83, 2.711, 16.8], [1.44, 3.893, 16.088]]}, "run_times": ["melt and quench of 2 cells with the learned potential PET-MAD, 64 runs (158 atoms): 2,067 to 6,569 s each on 4 vCPUs (AMD EPYC, Intel Xeon).", "r²SCAN relaxation, 126 runs (158 atoms): 96 to 869 s each on 16 vCPUs (AMD EPYC, Intel Xeon).", "HSE06 single point, 4 runs (158 atoms): 362 to 880 s each on 16 vCPUs (AMD EPYC, Intel Xeon)."]}